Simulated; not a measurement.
{"formula": "Ca2ScPt3Si4", "space_group": "P-4m2", "property": "optical response and colour of a metal", "method": {"name": "r²SCAN", "program": "dft", "known_error": "In our tests on 21 metals, its reflectance near 633 nm missed the measured one by 4 percentage points in the median, but by 19 to 28 in copper, TiN and AuAl₂, and in an earlier test by 38 in VN."}, "notes": ["The spectrum is that of independent particles, without local fields or spin–orbit coupling. The free electrons' damping isn't calculated, but taken as 0.1 eV. The transitions between bands are smeared by 0.1 eV, and their lifetimes, which would smooth peaks and dips, are left out.", "A reflectance is a flat surface's at normal incidence, and the colour is that of its mirror reflection in daylight. They and ε are means over polarisations. The film is free-standing and has that mean ε, and the sunlight is AM1.5G. The sphere is far smaller than the wavelength, and a value for a range is a mean over photon energy.", "The lowest plasmon is taken as the first energy at which ε₁ rises through zero with an ε₂ under 2, or under 5 if that zero is sharp. The strongest peak of energy loss can lie far higher. Over 8 eV ε₁ often grazes zero, so the plasmon can be many eV wide, and another zero could have counted. Its energy hasn't been tested against measurement."], "structure": {"cell": {"a": 4.154, "c": 10.629}, "sites": [["Ca", "2g", 0, 0.5, 0.2583], ["Sc", "1a", 0, 0, 0], ["Pt", "1b", 0.5, 0.5, 0], ["Pt", "2g", 0, 0.5, 0.6178], ["Si", "1c", 0.5, 0.5, 0.5], ["Si", "1d", 0, 0, 0.5], ["Si", "2g", 0, 0.5, 0.8462]], "relaxed_in": "r²SCAN", "starting_structure": "a calculated one from the Alexandria database"}, "values": {"unscreened_plasma_energy_of_free_electrons_eV": 4.25, "least_unscreened_plasma_energy_over_polarisations_eV": 3.18, "polarisation_of_plasmon_and_onset": "across c", "lowest_plasmon_eV": 16.88, "interband_onset_eV": null, "reflectance_percent": {"450 nm": 51, "550 nm": 50, "633 nm": 55, "650 nm": 53}, "permittivity_at_633_nm": {"ε1": -1.7, "ε2": 20}, "interband_ε2": {"0.5 eV": 59, "0.75 eV": 46, "1 eV": 23, "1.25 eV": 18, "1.5 eV": 13, "2 eV": 18, "3 eV": 8.4, "5 eV": 7.2}, "plasmonic_quality_−ε1/ε2_at_633_nm": 0.09, "colour_CIELAB": {"L*": 77, "a*": 3, "b*": 0, "C*": 3}, "sunlight_absorbed_by_an_opaque_piece_percent": 43, "daylight_through_a_10_nm_film_percent": 29, "width_of_hyperbolic_range_eV": 0.0, "absorption_of_a_small_sphere_in_water_um2_per_um3": {"400 to 700 nm": 21, "700 to 1350 nm": 7.7}, "mean_interband_ε2_from_800_to_2500_nm": 29}, "ground_state": {"method": "r²SCAN", "program": "dft", "energy_above_hull_meV_per_atom": 113, "magnetic_order": "none"}, "notes_on_the_results": {"notes": ["The free electrons' plasma energy is 4.25 eV (4.7 across c and 3.2 along c). The plasmon is given for light polarised across c, where the crystal conducts best. That polarisation's ε₁ first rises through zero at 1.59 eV, but with an ε₂ of 15 that is too damped to count as a plasmon. The lowest zero that is sharp, or has little loss, is the plasmon at 16.88 eV.", "Up to 8 eV, the mean ε₂ of the transitions between bands has a local peak of 20 at 1.9 eV. For light polarised across c, the ε₂ of the transitions between bands is already over 1 at 0.3 eV, the lowest energy that is looked at, so no onset is given. A clear window, in which it stays under 1 just above the plasmon, is looked for only where the plasmon lies under 5 eV.", "At 633 nm, depending on the polarisation, it reflects 53% across c and 59% along c, a contrast of 6 points.", "Between 0.5 and 5 eV, a small sphere of it in water absorbs with its most prominent peak at 1.44 eV, where its cross-section for each volume is 12 μm² per μm³ and ε is −4.2 + 12i for the polarisation that absorbs most. By 5 eV that cross-section has risen further, to 52. The sphere's plasmon needs ε₁ near −3.5 and a small ε₂.", "From 4.99 eV to 6.60 eV, ε₁ is negative for one polarisation and positive for another, and that is the widest of several such stretches. But to count as hyperbolic it has to be larger in size than ε₂ in both, and no such range is 0.05 eV wide. Within that stretch it comes nearest at 5.80 eV, where ε is 1.6 + 5.8i across c and −2.3 + 6.2i along c."]}, "run_times": {"this_property": ["r²SCAN single point with independent-particle optics (10 atoms, 324 k-points, 162-point k-mesh for the optics, 137 bands, k·p interpolation between the k-points): 95 s on 4 vCPUs (Intel Xeon)."]}}